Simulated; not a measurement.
{"formula": "CdAsCl", "space_group": "P2_1/m", "property": "orbital make-up of the electronic states", "method": {"name": "r²SCAN+rVV10, with Löwdin's projections of the states", "program": "our DFT code", "known_error": "In our tests on 61 crystals, our DFT code and VASP agreed within 0.05 eV on a centre and 1 point on a share nine times in ten, but another choice of orbitals often changes a share by 10 to 60% of itself, and typically moves a centre by 0.1 eV, or by 0.3 for an early metal's d and 0.7 for a metal's p."}, "notes": ["Our DFT code projects the states on free atoms' orbitals, made orthogonal by Löwdin's method, and our own script averages over energy, so counts and shares are approximate.", "A shell's centre is the mean energy of the middle 80% of its filled states, over all its element's atoms, and its marks are the means around their 10% and 90% points. Its count includes its share of the bonds, so a formally empty shell has one too.", "In our tests against measurement (in arXiv:1505.05245 and arXiv:2007.11150), r²SCAN put the d states of Zn and Cd 1.6 to 3.2 eV too high.", "Energies are from the valence-band top, and states are counted down to −17 eV. A shell may have gaps between its marks, so its centre is a mean and needn't be a level. Weight in a distant band can pull a mark far out, and the centre too.", "The shares of the highest filled and the lowest empty state are means over any states that are degenerate with them. Those within 0.3 eV can differ, since a flatter band nearby can outweigh that state.", "The rest of the states lies in shells that aren't named, such as most elements' outer s, or in no orbital, as between the atoms. Most metals' empty p shells aren't projected on, so their neighbours' counts and shares take in part of that weight."], "caution": "The crystal's structure or ground state is in some doubt; see the notes after the results.", "values": {"filled_shells": {"Cd 4d": {"electrons_per_atom": 10.0, "centre_eV": -8.96, "lower_mark_eV": -9.3, "upper_mark_eV": -8.5}, "As 4s": {"electrons_per_atom": 1.8, "centre_eV": -11.06, "lower_mark_eV": -13.5, "upper_mark_eV": -5.9}, "As 4p": {"electrons_per_atom": 3.6, "centre_eV": -3.24, "lower_mark_eV": null, "upper_mark_eV": -1.2}, "Cl 3p": {"electrons_per_atom": 5.7, "centre_eV": -4.08, "lower_mark_eV": -6.1, "upper_mark_eV": -2.7}}, "shares_within_0.3_eV_of_the_valence_band_top_percent": {"As 4p": 80, "Cl 3p": 4, "Cd 4d": 2, "As 4s": 2, "the rest": 11}, "shares_within_0.3_eV_of_the_conduction_band_bottom_percent": {"As 4p": 50, "As 4s": 18, "Cl 3p": 5, "Cd 4d": 1, "the rest": 26}, "shares_of_the_highest_filled_state_percent": {"As 4p": 84, "Cl 3p": 4, "Cd 4d": 2, "As 4s": 1, "the rest": 9}, "shares_of_the_lowest_empty_state_percent": {"As 4p": 47, "As 4s": 19, "Cl 3p": 3, "Cd 4d": 1, "the rest": 29}}, "structure": {"cell": {"a": 4.562, "b": 3.813, "c": 8.524, "beta": 95.67}, "sites": [["Cd", "2e", -0.0489, 0.25, 0.2627], ["As", "2e", 0.4538, 0.25, 0.0884], ["Cl", "2e", 0.7596, 0.25, 0.5961]], "relaxed_in": "r²SCAN+rVV10", "starting_structure": "a calculated one from the Alexandria database"}, "ground_state": {"method": "r²SCAN+rVV10", "program": "our DFT code", "energy_above_hull_meV_per_atom": 77, "magnetic_order": "none"}, "notes_on_the_results": {"notes": ["Part of As 4p lies far down, among the s bands, which pull its lower mark down to −7.8 eV, so that isn't given as a value.", "The remaining notes are on the crystal's structure and ground state.", "The crystal's relaxation moved far from the starting structure.", "In r²SCAN+rVV10, a gap as narrow as this crystal's is often half the real one, or less."]}, "run_times": {"this_property": ["Our DFT code, r²SCAN+rVV10 single point with density of states (6 atoms, 224 k-points, 1,260-point k-mesh for the density of states): 19 s on 16 vCPUs (Intel Xeon)."]}}